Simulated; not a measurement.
{"formula": "Cs2Hg2GeI4", "space_group": "I4/mmm", "property": "orbital make-up of the electronic states", "method": {"name": "r²SCAN+rVV10, with Löwdin's projections of the states", "program": "our DFT code", "known_error": "In our tests on 61 crystals, our DFT code and VASP agreed within 0.05 eV on a centre and 1 point on a share nine times in ten, but another choice of orbitals often changes a share by 10 to 60% of itself, and typically moves a centre by 0.1 eV, or by 0.3 for an early metal's d and 0.7 for a metal's p."}, "notes": ["Our DFT code projects the states on free atoms' orbitals, made orthogonal by Löwdin's method, and our own script averages over energy, so counts and shares are approximate.", "A shell's centre is the mean energy of the middle 80% of its filled states, over all its element's atoms, and its marks are the means around their 10% and 90% points. Its count includes its share of the bonds, so a formally empty shell has one too.", "Energies are from the valence-band top, and states are counted down to −17 eV. A shell may have gaps between its marks, so its centre is a mean and needn't be a level. Weight in a distant band can pull a mark far out, and the centre too.", "The shares of the highest filled and the lowest empty state are means over any states that are degenerate with them. Those within 0.3 eV can differ, since a flatter band nearby can outweigh that state.", "The rest of the states lies in shells that aren't named, such as most elements' outer s, or in no orbital, as between the atoms. Most metals' empty p shells aren't projected on, so their neighbours' counts and shares take in part of that weight.", "The empty d shell of Cs isn't projected on, so the other atoms' shares take in part of that weight.", "These states are calculated without spin–orbit coupling, which would split Cs 5p, Hg 5d and I 5p.", "The remaining notes are on the crystal's structure and ground state.", "With spin–orbit coupling a gap in r²SCAN+rVV10 is usually too narrow, so it needn't be nearer the real one than the gap without."], "caution": "The crystal's structure or ground state is in some doubt; see the notes after the results.", "structure": {"cell": {"a": 8.874, "c": 8.796}, "sites": [["Cs", "4d", 0, 0.5, 0.25], ["Hg", "4e", 0, 0, 0.3221], ["Ge", "2a", 0, 0, 0], ["I", "8h", 0.2379, 0.2379, 0]], "relaxed_in": "r²SCAN+rVV10", "starting_structure": "a calculated one from the Alexandria database"}, "values": {"filled_shells": {"Cs 5p": {"electrons_per_atom": 6.0, "centre_eV": -8.31, "lower_mark_eV": -8.5, "upper_mark_eV": -8.2}, "Hg 5d": {"electrons_per_atom": 10.0, "centre_eV": -6.14, "lower_mark_eV": -6.5, "upper_mark_eV": -5.9}, "Ge 4s": {"electrons_per_atom": 1.9, "centre_eV": -7.25, "lower_mark_eV": -9.9, "upper_mark_eV": -1.0}, "Ge 4p": {"electrons_per_atom": 2.2, "centre_eV": null, "lower_mark_eV": null, "upper_mark_eV": -1.6}, "I 5p": {"electrons_per_atom": 5.5, "centre_eV": -2.11, "lower_mark_eV": -3.8, "upper_mark_eV": -1.3}}, "shares_within_0.3_eV_of_the_valence_band_top_percent": {"I 5p": 52, "Ge 4s": 17, "Ge 4p": 2, "Hg 5d": 1, "the rest": 28}, "shares_within_0.3_eV_of_the_conduction_band_bottom_percent": {"Ge 4p": 56, "I 5p": 11, "Hg 5d": 1, "Ge 4s": 1, "the rest": 31}, "shares_of_the_highest_filled_state_percent": {"I 5p": 54, "Ge 4s": 18, "Hg 5d": 1, "the rest": 27}, "shares_of_the_lowest_empty_state_percent": {"Ge 4p": 64, "I 5p": 9, "Hg 5d": 1, "the rest": 27}}, "ground_state": {"method": "r²SCAN+rVV10", "program": "our DFT code", "energy_above_hull_meV_per_atom": 43, "magnetic_order": "none"}, "notes_on_the_results": {"notes": ["Part of Ge 4p lies far down, among the s bands, which pull its lower mark down to −9.2 eV, and can pull its centre too, which comes out at −3.55 eV, so neither is given as a value.", "The highest energy at which Cs 5p holds most of the states is −8.07 eV, and the next band begins 1.15 eV above that.", "The remaining notes are on the crystal's structure and ground state.", "In r²SCAN+rVV10, a gap as narrow as this crystal's is often half the real one, or less."]}, "run_times": {"this_property": ["Our DFT code, r²SCAN+rVV10 single point with density of states (9 atoms, 5×5×5 k-mesh, 9×9×9 k-mesh for the density of states): 14 s on 16 vCPUs (AMD EPYC)."]}}